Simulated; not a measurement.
{"formula": "Y2O3", "space_group": "Ia-3", "property": "shifts of the vibrations at Γ with pressure", "method": {"name": "harmonic modes at Γ, from force constants by perturbation theory in r²SCAN, in cells with 2% less and more volume, with the shape and atoms relaxed", "program": "Our DFT code, with our own scripts for the modes and their slopes", "known_error": "In our tests on 14 insulators without moments, half of 62 measured slopes, all under 10 cm⁻¹ per GPa, were met within 0.4, and nine in ten within 1.1."}, "notes": ["A Grüneisen parameter is −d ln ν/d ln V, and a slope is that times the frequency over the bulk modulus, both at zero pressure and 0 K.", "In our tests, two codes' Grüneisen parameters differed by up to 0.15 for lines above 170 cm⁻¹, and mostly by up to 0.4 for those from 90 to 150, and none under 90 was compared. For a line near 90 cm⁻¹ that pressure softens fast, they were −5.9 and −4.4.", "Polar modes are taken at their transverse frequencies.", "The remaining notes are on the crystal's structure and ground state.", "The gap in r²SCAN is typically 20 to 30% too narrow, by our tests."], "caution": "The crystal's structure or ground state is in some doubt; see the notes after the results.", "values": {"highest_mode_slope_cm-1_per_GPa": 5.3, "highest_mode_gruneisen_parameter": 1.33, "least_gruneisen_parameter_of_modes_from_50_cm-1": -0.9, "modes": [{"frequency_cm-1": 111, "symmetry": "Au", "allowed_in": "neither Raman nor infrared", "gruneisen_parameter": -0.9, "slope_cm-1_per_GPa": -0.7, "kinetic_energy_and_motion": "Y 93%"}, {"frequency_cm-1": 129, "symmetry": "Tg", "allowed_in": "Raman", "gruneisen_parameter": 0.1, "slope_cm-1_per_GPa": 0.1, "kinetic_energy_and_motion": "Y 91%"}, {"frequency_cm-1": 158, "symmetry": "Ag", "allowed_in": "Raman", "gruneisen_parameter": 1.4, "slope_cm-1_per_GPa": 1.5, "kinetic_energy_and_motion": "Y 90%"}, {"frequency_cm-1": 356, "symmetry": "Ag", "allowed_in": "Raman", "gruneisen_parameter": 1.41, "slope_cm-1_per_GPa": 3.4, "kinetic_energy_and_motion": "O 93%"}, {"frequency_cm-1": 421, "symmetry": "Ag", "allowed_in": "Raman", "gruneisen_parameter": 1.69, "slope_cm-1_per_GPa": 4.8, "kinetic_energy_and_motion": "O 96%; stretches Y–O"}, {"frequency_cm-1": 462, "symmetry": "Tg", "allowed_in": "Raman", "gruneisen_parameter": 1.64, "slope_cm-1_per_GPa": 5.1, "kinetic_energy_and_motion": "O 99%; stretches Y–O"}, {"frequency_cm-1": 529, "symmetry": "Tg", "allowed_in": "Raman", "gruneisen_parameter": 1.12, "slope_cm-1_per_GPa": 4.0, "kinetic_energy_and_motion": "O 94%; stretches Y–O"}, {"frequency_cm-1": 562, "symmetry": "Ag", "allowed_in": "Raman", "gruneisen_parameter": 1.18, "slope_cm-1_per_GPa": 4.4, "kinetic_energy_and_motion": "O 100%; stretches Y–O"}, {"frequency_cm-1": 568, "symmetry": "Eg", "allowed_in": "Raman", "gruneisen_parameter": 1.24, "slope_cm-1_per_GPa": 4.7, "kinetic_energy_and_motion": "O 100%; stretches Y–O"}, {"frequency_cm-1": 592, "symmetry": "Tg", "allowed_in": "Raman", "gruneisen_parameter": 1.33, "slope_cm-1_per_GPa": 5.3, "kinetic_energy_and_motion": "O 95%; stretches Y–O"}], "other_modes_as_cm-1_and_gruneisen_parameter": [[118, -0.4], [129, 0.6], [136, 0.6], [154, 0.9], [168, 1.2], [178, 1.2], [180, 1.36], [193, 1.31], [194, 1.0], [229, 1.32], [233, 1.55], [237, 1.61], [238, 1.7], [241, 1.36], [291, 1.82], [297, 1.15], [308, 2.0], [313, 1.27], [316, 2.07], [320, 1.25], [326, 1.94], [326, 1.54], [346, 2.06], [347, 1.18]], "bulk_modulus_GPa": 149}, "measured": ["The measured highest Raman-active phonon that isn't an LO mode is 592 cm⁻¹, at room temperature, by Raman scattering, on a powder (Abrashev et al., Journal of Applied Physics, 2014).", "A measured frequency includes anharmonicity, which a harmonic one leaves out, and a mode that the measurement doesn't see can lie higher.", "Measured: bulk modulus 143 GPa.", "Measured: bulk modulus 145 GPa."], "structure": {"cell": {"a": 10.61}, "sites": [["Y", "8a", 0, 0, 0], ["Y", "24d", 0.2825, 0, 0.25], ["O", "48e", 0.0983, 0.1408, 0.6299]], "relaxed_in": "r²SCAN", "starting_structure": "a measured one from the Crystallography Open Database"}, "ground_state": {"method": "r²SCAN", "program": "our DFT code", "energy_above_hull_meV_per_atom": 0, "magnetic_order": "none"}, "notes_on_the_results": {"notes": ["14 more frequencies, from 353 to 584 cm⁻¹, aren't listed.", "A separate calculation of its harmonic spectrum, by frozen waves, found no imaginary mode at its own wavevectors.", "The remaining notes are on the crystal's structure and ground state.", "Only estimates put some other structures of this formula higher, so one may still be lower. They rest partly on a stored DFT result in ABINIT's r²SCAN, shifted by a fit to the scale of our DFT code's r²SCAN, and partly on structures that a learned potential relaxed, and DFT didn't."]}, "run_times": {"this_property": ["Our DFT code, r²SCAN relaxation in a fixed cell, 3 runs (40 atoms, 4×4×4 k-mesh): from 43 s (3 steps) to 52 s (4 steps) on 16 vCPUs (AMD EPYC), summing to 2.4 min.", "Our DFT code, r²SCAN DFPT Γ-point phonons with their ground state, 3 runs (40 atoms, 3×3×3 k-mesh): 7.2 to 11 min each on 16 vCPUs, summing to 25 min.", "Together these used 7.4 vCPU-hours."]}}